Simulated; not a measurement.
{"formula": "C4H6ClN3O5", "space_group": "Pca2_1", "property": "spin–orbit splittings at the band edges", "method": {"name": "r²SCAN with spin–orbit coupling", "program": "dft", "known_error": "In our tests on 11 semiconductors with no atom heavier than tellurium, r²SCAN's split-off energies were typically 5% under the measured ones (in Carrier and Wei, arXiv:cond-mat/0403409), while its gaps are usually too narrow, and its spin splittings have had only one test against measurement (Sakano et al., arXiv:1205.3005)."}, "notes": ["The bands, and so the gap, were made self-consistent with spin–orbit coupling, with no atom moved.", "Coordinates of k are in the reciprocal axes of the conventional cell.", "The remaining notes are on the crystal's structure and ground state.", "In a crystal of molecules, the gap in r²SCAN+rVV10 was typically 35 to 45% narrower than by G₀W₀ in our tests."], "structure": {"cell": {"a": 17.145, "b": 4.91, "c": 8.747}, "sites": [["C", "4a", 0.1338, 0.0702, 0], ["C", "4a", 0.2014, 0.1802, 0.0519], ["C", "4a", 0.2001, 0.7665, 0.8311], ["C", "4a", 0.2275, 0.0783, 0.4929], ["H", "4a", 0.0771, 0.1353, 0.0405], ["H", "4a", 0.0813, 0.797, 0.8537], ["H", "4a", 0.1086, 0.086, 0.4943], ["H", "4a", 0.155, 0.3258, 0.6109], ["H", "4a", 0.1819, 0.7982, 0.3378], ["H", "4a", 0.2017, 0.3411, 0.1355], ["O", "4a", 0.022, 0.3023, 0.3254], ["O", "4a", 0.0305, 0.2776, 0.7422], ["O", "4a", 0.0487, 0.7075, 0.4645], ["O", "4a", 0.1053, 0.6385, 0.2214], ["O", "4a", 0.2012, 0.5909, 0.732], ["N", "4a", 0.1335, 0.8702, 0.8934], ["N", "4a", 0.1586, 0.1692, 0.535], ["N", "4a", 0.2316, 0.8757, 0.3872], ["Cl", "4a", 0.0354, 0.5943, 0.3135]], "relaxed_in": "r²SCAN+rVV10", "starting_structure": "a measured one from the Crystallography Open Database"}, "values": {"r²SCAN_gap_without_the_coupling_eV": 3.88, "r²SCAN_gap_with_the_coupling_eV": 3.88, "valence_top_at": "near k = (0, 0.17, 0)", "conduction_bottom_at": "Γ", "valence_spin_splitting_meV": 0, "conduction_spin_splitting_meV": 0, "conduction_spin_splitting_coefficient_α_eV_Å": "under 0.05"}, "ground_state": {"method": "r²SCAN+rVV10", "program": "dft", "energy_above_hull_meV_per_atom": 527, "magnetic_order": "none"}, "notes_on_the_results": {"notes": ["Without the coupling, neither edge is a threefold level that lies clear of the other bands, so no split-off energy is given.", "Spins at the valence edge: the band's two branches lie within 1 meV of each other. The edge is a valley away from the k-points at which time reversal makes them meet, so it has no linear coefficient.", "Spins at the conduction edge: the band's two branches lie within 1 meV of each other. Near Γ they have no splitting that is linear in k, or one with a coefficient under 0.05 eV Å."]}, "run_times": {"this_property": ["r²SCAN single point (76 atoms, 12 k-points): 14 s on 4 vCPUs (AMD EPYC).", "r²SCAN single point (76 atoms, 64 k-points): 21 s on 16 vCPUs (Intel Xeon).", "r²SCAN single point with band energies, 2 runs (76 atoms, 12 k-points): 11 s (bands at 11 k-points) and 18 s (bands at 36 k-points) on 16 vCPUs (AMD EPYC).", "r²SCAN+SOC single point with band energies (76 atoms, 12 k-points, with a search for the band edges over many further k-points): 2.9 min on 16 vCPUs (AMD EPYC).", "Together these used 60 vCPU-minutes."]}}